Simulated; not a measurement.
{"property": "core-level binding energies and their shifts (XPS)", "surface": "amorphous SiO₂ with 4.1 OH per nm²", "species": "tBuOH (tert-butanol), adsorbed whole. No atom of it is within bonding distance of the surface. It donates 1 hydrogen bond and accepts 2 hydrogen bonds.", "structure_from": "r²SCAN+rVV10 in our DFT code relaxed it, after a search with a learned potential. It's the lowest structure found in which the adsorbate stays whole, and its reactions, which may lead lower, weren't searched for. In that functional it lies at -1.16 eV from the clean slab and the free adsorbate.", "series": ["Core levels after adsorption of water and the alcohols, ROH, on amorphous SiO₂ with 4.1 OH per nm², changing the group R", "Core levels after adsorption of tBuOH on hydroxylated amorphous oxides, changing the oxide", "Core levels after adsorption of tBuOH on hydroxylated SiO₂, changing its form and face", "Core levels after adsorption of tBuOH on the metals, nitrides and oxides that meet in selective deposition, changing the surface"], "slab": "The slab was cut from a glass that the learned potential PET-MAD-S 1.6 quenched from the melt, and that r²SCAN+rVV10 relaxed to zero stress. Its lower part is held, and the cut bonds there are capped with H or OH. That potential chose which silanols to condense, and annealed the top, and r²SCAN+rVV10 then chose among several forms. Here its cell has 61 O, 29 Si, 22 H and 4 C in all, on 1.45 nm², which makes 0.69 of the added species per nm². This is one patch of 1.5 nm² of one glass, whose sites differ from each other and from other patches'. It has strained small rings, and hollows about 5 Å deep. The clean face is metastable, as a rearranged form of a slab of 101 atoms lies about 1.6 eV lower in r²SCAN+rVV10.", "definition": "A binding energy is the energy that takes one electron out of that atom's core shell, with the other electrons relaxed and the nuclei held, as in the main line of an X-ray photoelectron spectrum (XPS). It counts from the clean face's vacuum level, with the substrate's own lines held where they are on the clean face, as spectra are aligned in practice. A measured spectrum counts from the sample's Fermi level, and so lies several eV lower, so it's the distances between the lines here, the substrate's included, that compare with one. A shift is this line less the other, so that a positive one is a higher binding energy. Its initial-state part is the change in the depth of the shell's Kohn–Sham level without a hole, and its final-state part is the rest, which is negative where the hole is better screened. Satellites, multiplets and vibrations are left out.", "method": "Plane-wave PAW DFT in VASP 6.6.1, in r²SCAN, HSE06 and PBEsol, all on that one structure, with a cutoff of 450 eV, real-space projectors, Gaussian smearing of 0.05 eV, the Γ point, and the Coulomb kernel cut off across the vacuum. The PAW files are O, Si_GW, H and C. Each energy is the difference of two self-consistent total energies, with and without the hole (ΔSCF). The hole is spherical and has no spin, and the rest of the core is frozen. The runs have no spin. The electron leaves the slab. Our own classical correction turns the thin slab, with a hole in every cell, into a thick solid with one hole. It treats the hole as a charge in a layered dielectric (after Komsa and Pasquarello, Phys. Rev. Lett. 110, 095505, 2013), whose permittivity is the slab's own answer to a field in r²SCAN. With a hole the bands' fillings are held, with few or no empty bands, so VASP's warnings of too few bands and of their order are expected. The energy is minimised until a step gains under 3 meV, or for at most 16 steps (twice, if those still gain over 30), in PBEsol from the ground state's orbitals, and then in each other functional from the last one's. That aims at the state which grows out of the ground state, though where the hole pulls an empty level down, electrons can drift into it. Charges are Bader's, from critic2, and count the hole's own. They're only a rough guide to a shift, since a hole makes its atom's basin swell, and the border between two atoms of one element moves easily. So a species' gain of Bader electrons overstates what the hole draws from the slab, most of all where its atom is bonded to the surface. A bond here is a distance within about 0.4 Å of the sum of two covalent radii.", "scale": "The calculation gives only differences, so each functional is made to match one measured line of each element, which no shift depends on: O 1s at 539.9 eV in H2O gas (as given by Ozaki et al., 2016); C 1s at 290.84 eV in CH4 gas (as given by Wang and Chong, 2025); Si 2p3/2 at 107.1 eV in SiH4 gas (our estimate from the 107.3 eV that Ozaki et al., 2016 give for Si 2p, which we take for the doublet's centre).", "known_errors": "Our lab check was on OH, water and small molecules on oxides, half of them on TiO₂. r²SCAN missed 14 measured shifts between two lines of one element in one sample by 0.30 eV on average, or 11% of their mean size (HSE06 by 0.31 eV and PBEsol by 0.29 eV), and by 1.1 at most, and had the right sign in 14 of the 14 of 0.2 eV or more. It missed 4 distances between lines of unlike elements by 0.34 eV on average, or 0.16% (HSE06 by 0.26 eV and PBEsol by 0.53 eV), and by 0.5 at most. That met our own marks. It had no case like this one, with such a species on this sort of substrate, so these values' errors may be larger. On the molecules by which we chose the PAW files, r²SCAN's shifts differed on average from those of all-electron PySCF, whose whole core relaxes, by 0.03 eV for O (2%; 8 molecules; 0.05 eV in the final-state part alone), 0.05 eV for C (1%; 10 molecules; 0.03 eV in the final-state part alone) and 0.18 eV for Si (7%; 6 molecules; 0.11 eV in the final-state part alone). In tests on a few insulators and semiconductors, a line moved by 0.03 eV on average and 0.16 at most with the holes twice as far apart, at the same coverage (21 holes, in PBEsol); by 0.03 eV on average and 0.10 at most with a thicker slab (9 holes, in PBEsol); by 0.01 eV on average and 0.08 at most with a finer k-mesh (15 holes, in PBEsol); by 0.03 eV on average and 0.13 at most with a cutoff of 600 eV and exact projectors (9 holes, in r²SCAN). Between our thin slabs of one compound, the distance of the substrate's own lines from each other varies by up to about 0.4 eV (0.7 in SrTiO₃). No shift of a surface species from a free molecule was checked against measurements, and such a one also has the error of the face's vacuum level. The lines are for this coverage, and include the field of the species in the other cells. In three PBEsol tests outside metals, a quarter of the coverage moved a line by 0.14 to 0.37 eV, or 14 to 27% of the species' change to the vacuum level. A line also depends on its structure: bonds 0.02 Å shorter moved one molecule's Hf 4f by 0.22 eV.", "substrate": {"about": "Its own lines are of a hole on one atom near the clean slab's middle, which is only 5 Å under its outermost atoms, moved by their initial-state shifts to the mean of that element's atoms there.", "binding_energy_eV": {"Si 2p3/2": {"r²SCAN": 108.86, "HSE06": 108.91, "PBEsol": 108.59}, "O 1s": {"r²SCAN": 538.2, "HSE06": 538.17, "PBEsol": 538.16}}, "standard_deviation_of_those_atoms'_levels_in_r²SCAN_eV": {"Si": 0.18, "O": 0.16}, "electronic_permittivity_in_the_slab's_middle_in_r²SCAN": 2.3, "change_of_the_vacuum_level_from_the_clean_face's_in_r²SCAN_eV": 0.12}, "lines": [{"line": "O 1s", "atom": "O1", "which_is": "O in tBuOH (which has no bond to the surface), bonded to H and C", "atoms_like_it_with_itself": 1, "bond_lengths_ang": {"H": [0.97], "C": [1.48]}, "hydrogen_bonds": ["accepted from O, 1.88 Å from the H", "accepted from O, 1.70 Å from the H", "donated to O, 2.27 Å from the H"], "height_over_the_clean_face's_outermost_heavy_atom_ang": -0.7, "binding_energy_eV": {"r²SCAN": 538.72, "HSE06": 538.71, "PBEsol": 538.74}, "shifts": [{"from": "the substrate's own line", "eV": {"r²SCAN": 0.51, "HSE06": 0.54, "PBEsol": 0.58}, "initial-state_part_in_r²SCAN_eV": 0.51, "final-state_part_in_r²SCAN_eV": 0.0}, {"from": "free tBuOH's O bonded to H and C", "eV": {"r²SCAN": 0.44, "HSE06": 0.44, "PBEsol": 0.4}, "initial-state_part_in_r²SCAN_eV": 1.69, "final-state_part_in_r²SCAN_eV": -1.25}], "in_r²SCAN": {"bader_charge_without_and_with_the_hole_e": [-1.2, -0.81], "species'_gain_of_bader_electrons_with_the_hole": 0.12, "correction_for_the_hole's_images_already_included_eV": 2.29}}, {"line": "C 1s", "atom": "C2", "which_is": "C in tBuOH (which has no bond to the surface), bonded to O and 3 C", "atoms_like_it_with_itself": 1, "bond_lengths_ang": {"O": [1.48], "C": [1.52, 1.52, 1.52]}, "height_over_the_clean_face's_outermost_heavy_atom_ang": 0.1, "binding_energy_eV": {"r²SCAN": 292.33, "HSE06": 292.41, "PBEsol": 292.37}, "shifts": [{"from": "free tBuOH's C bonded to O and 3 C", "eV": {"r²SCAN": 0.12, "HSE06": 0.13, "PBEsol": 0.06}, "initial-state_part_in_r²SCAN_eV": 0.87, "final-state_part_in_r²SCAN_eV": -0.75}], "in_r²SCAN": {"bader_charge_without_and_with_the_hole_e": [0.44, -0.6], "species'_gain_of_bader_electrons_with_the_hole": 0.07, "correction_for_the_hole's_images_already_included_eV": 2.37}}, {"line": "C 1s", "atom": "C3", "which_is": "C in tBuOH (which has no bond to the surface), bonded to 3 H and C", "atoms_like_it_with_itself": 3, "bond_lengths_ang": {"H": [1.09, 1.09, 1.09], "C": [1.52]}, "height_over_the_clean_face's_outermost_heavy_atom_ang": 1.5, "binding_energy_eV": {"r²SCAN": 290.41, "HSE06": 290.42, "PBEsol": 290.39}, "shifts": [{"from": "free tBuOH's C bonded to 3 H and C", "eV": {"r²SCAN": -0.06, "HSE06": -0.08, "PBEsol": -0.12}, "initial-state_part_in_r²SCAN_eV": 0.52, "final-state_part_in_r²SCAN_eV": -0.58}], "in_r²SCAN": {"bader_charge_without_and_with_the_hole_e": [0.08, -1.08], "species'_gain_of_bader_electrons_with_the_hole": 0.05, "range_of_the_like_atoms'_initial-state_shifts_from_this_one_eV": [-0.03, 0.04], "correction_for_the_hole's_images_already_included_eV": 2.5}}], "agreement_of_the_functionals": {"shifts_whose_sign_they_agree_on": 2, "shifts_whose_sign_they_disagree_on": 0, "other_shifts_within_0.1_eV_of_zero_in_one_or_more": 2, "their_mean_span": "0.06 eV, or 20% of the shifts' mean size"}, "clean_face's_top_atoms'_binding_energies_in_r²SCAN_eV": ["O bonded to H and Si, 0.0 Å deep: 537.80", "O bonded to H and Si, 0.4 Å deep: 538.92", "O bonded to 2 Si, 2.8 Å deep: 538.15"], "structure": {"about": "In Å, with z along the outward normal. The atoms with lines are numbered, and the rest of the species and the slab's nearest atoms follow.", "cell_ang": [[12.048, 0.0, 0.0], [-0.184, 12.041, 0.0], [0.0, 0.0, 23.0]], "atoms": ["O1 0.00 0.00 0.00", "C2 1.23 -0.02 0.82", "C3 0.74 -0.24 2.24", "C 2.10 -1.17 0.33", "C 1.93 1.32 0.66", "H 3.01 -1.24 0.92", "H 2.39 -1.02 -0.71", "H 1.56 -2.12 0.41", "H 2.24 1.47 -0.38", "H 1.28 2.14 0.96", "H 2.83 1.35 1.28", "H 0.08 0.57 2.54", "H 0.21 -1.19 2.32", "H 1.59 -0.26 2.92", "H 0.28 0.10 -0.92", "H -1.10 1.27 0.27", "H -1.03 -1.55 0.25", "O 0.81 1.25 -2.80", "O -1.77 1.99 0.35", "O -1.56 -2.37 0.25", "O 1.07 -1.37 -3.26", "Si 0.43 0.02 -3.83", "O 1.10 3.89 -1.79", "O 2.09 -3.71 -2.21", "O 5.40 -2.56 -0.53", "O -2.18 -1.42 -2.09", "O -0.69 4.44 -0.05", "Si 0.31 2.83 -2.74", "O -1.20 2.84 -2.13", "O -1.19 0.00 -3.97", "O 6.39 -0.50 0.71", "Si 1.14 -3.02 -3.34", "O 3.90 -4.64 -0.54", "Si -1.70 3.29 -0.62"]}, "run_times": ["the ground state of a slab in VASP, in PBEsol and then r²SCAN and then HSE06, with its answer to a field (116 atoms): 741 s on 16 vCPUs (Intel Xeon).", "a core hole of a slab in VASP, in PBEsol and then r²SCAN and then HSE06, 3 runs (116 atoms): 467 to 582 s each on 16 vCPUs (Intel Xeon)."]}